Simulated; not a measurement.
{"property": "binding energies and charge levels of a defect pair", "host": "α-Al₂O₃", "formula": "Al2O3", "space_group": "R-3c", "defect": "C on a site of Al next to La on a site of Al", "symbol": "C_Al–La_Al", "method": "The defects' values and the gaps are calculated by DFT, and not measured. The main ones are the hybrid HSE06's, with PBE0's and r²SCAN's beside them where those were obtained. The program is the DFT code, a plane-wave PAW code, at 420 eV, with one mean-value k-point in each supercell. In every functional the cell is held at r²SCAN's lattice, and the host's sites and the distances between them are r²SCAN's. At each charge r²SCAN relaxed many starts in the small cell (sites, bonds made or broken, spins and random moves), and the best of those in the main cell. HSE06 then relaxed the best few at the charges that might be stable, with further starts where a carrier might settle on one atom. PBE0, whose gap is wider, relaxed HSE06's lowest states again. Charged cells have Kumagai and Oba's correction (Phys. Rev. B 89, 195205), by our own code, with the static permittivity. Band edges are the perfect crystal's in the same functional, a hybrid's from a coarse mesh plus r²SCAN's change to a fine one, and they aren't shifted to the measured gap. As a check of the size, r²SCAN's lowest structures were relaxed again in the large cell. There is no spin–orbit coupling, dispersion term or vibrational energy. Each run's spin is collinear and fixed. Open shells with no net spin were tried only on dangling bonds in a covalent crystal, or where some moments had turned over by themselves. Holes on separate anions were mostly tried only with parallel spins, so their net spin is undecided.", "known_error": "Against 60 measured levels of pairs, most of them in Si and none a deep one in an oxide, this method's HSE06 missed by 0.09 eV on average and by at most 0.42, so close levels or spins may be in the wrong order, and 14 of the 60 came out metastable or at or beyond a band's edge. Against 18 measured binding energies HSE06 missed by 0.21 eV on average and by at most 0.74, nearly always binding too strongly. Other functionals' values weren't checked against measurements. Levels in wide-gap oxides and nitrides are probably less sure, since they move with the share of exact exchange. The large cell moved about 95% of r²SCAN's levels and bindings by 0.09 eV or less, though it tends to move a layered host's further. Searching 61 defects again, with three times the random moves, found a lower state in HSE06 for 5 of them, by 0.2 to 0.5 eV, and at 7 of 183 stable charges.", "definitions": "The two parts are nearest neighbours of their kinds of site, except where an atom has left its site and joins them, and an interstitial lies beside its partner or on an atom beside it. A binding energy is the separate parts' energy less the pair's, so it's positive where they attract. At a fixed charge the parts share it in the cheapest way that their counted states allow, which may leave a hole (h⁺) or an electron (e⁻) to the crystal. At a given Fermi level each has its own stable charge, and electrons come and go at that level. A neutral defect is the lowest of its neutral state and its charged ones with their carriers given to the crystal, at the band's edge or self-trapped. Each charge has the lowest sites, shape and spin that were found for it, so a level may join states on unlike sites. Levels are thermodynamic. Stable charges, structures and unlabelled values are HSE06's. A level at or just beyond an edge is of a localised state, and may lie inside the real gap, above all where HSE06's is too narrow. Another functional's values are for the same charges, from its own valence band, and may lie outside its own gap. They're left out where no such state was obtained in it, or its lowest isn't counted. A state isn't counted if a carrier has over 30% of its weight spread on the far half of the atoms, so shallow, hydrogen-like levels are missing, and such a donor or acceptor shows as charged across the gap. Nor is one in which the host breaks down at an extreme charge, by joining its anions with more holes than the parts bring or by further atoms leaving their sites, though most that have a milder charge's shape do count, as do most pairs with v_O at +2. Such states weren't searched in full. A state's energy is its cell's less the perfect cell's, with its electrons exchanged at the valence band's top and no reservoir for its atoms. Its nearest atoms are in Å from its middle. An atom's moment is the spin in its share of the cell, which can be a neighbour's dangling bond's. A small v is a vacancy.", "notes_with_values_in_HSE06_unless_they_name_another_method": ["Some of these results are doubtful; see the notes after them."], "band_gap_eV": {"HSE06": 8.11, "PBE0": 8.86, "r2SCAN": 7.14}, "binding_energies": {"at_fixed_charge": [{"reaction": "C_Al(+2) + La_Al(+1) → C_Al–La_Al(+3)", "doubt": "Undecided, since in HSE06 it would move by +1.0 eV with the rearranged states that aren't counted.", "binding_eV": {"HSE06": 0.59, "PBE0": 0.58}}, {"reaction": "C_Al(+1) + La_Al(+1) → C_Al–La_Al(+2)", "binding_eV": {"HSE06": 1.08, "PBE0": 1.08, "r2SCAN": 0.99, "r2SCAN_in_the_large_cell": 1.04}}, {"reaction": "C_Al(+1) + La_Al(0) → C_Al–La_Al(+1)", "binding_eV": {"HSE06": 0.74, "PBE0": 0.74, "r2SCAN": 0.76, "r2SCAN_in_the_large_cell": 0.77}}, {"reaction": "C_Al(0) + La_Al(0) → C_Al–La_Al(0)", "binding_eV": {"HSE06": 0.98, "PBE0": 0.98, "r2SCAN": 0.94, "r2SCAN_in_the_large_cell": 0.98}}, {"reaction": "C_Al(-1) + La_Al(0) → C_Al–La_Al(-1)", "binding_eV": {"HSE06": 0.88, "PBE0": 0.89, "r2SCAN": 1.01, "r2SCAN_in_the_large_cell": 1.07}}, {"reaction": "C_Al(-2) + La_Al(0) → C_Al–La_Al(-2)", "binding_eV": {"HSE06": 1.29, "PBE0": 1.3, "r2SCAN": 1.3, "r2SCAN_in_the_large_cell": 1.4}}, {"reaction": "C_Al(-3) + La_Al(0) → C_Al–La_Al(-3)", "binding_eV": {"HSE06": 0.92, "PBE0": 0.92, "r2SCAN": 0.86, "r2SCAN_in_the_large_cell": 0.89}}, {"reaction": "C_Al(-3) + La_Al(0) + e⁻ → C_Al–La_Al(-4)", "binding_eV": {"HSE06": 2.54}}, {"reaction": "C_Al(-3) + La_Al(0) + 2 e⁻ → C_Al–La_Al(-5)", "binding_eV": {"HSE06": 3.89}}], "by_fermi_level_in_HSE06": [{"fermi_level": "the valence band's top", "reaction": "C_Al(+3) + La_Al(+2) + 2 e⁻ → C_Al–La_Al(+3)", "doubt": "Undecided, since in HSE06 it would move by +1.8 eV with the rearranged states that aren't counted.", "binding_eV": {"HSE06": -0.03}}, {"fermi_level": "mid-gap", "reaction": "C_Al(+1) + La_Al(0) → C_Al–La_Al(+1)", "binding_eV": {"HSE06": 0.74}}, {"fermi_level": "the conduction band's bottom", "reaction": "C_Al(-3) + La_Al(0) + 2 e⁻ → C_Al–La_Al(-5)", "binding_eV": {"HSE06": 3.89}}], "between_neutral_defects_in_HSE06": {"binding_eV": {"HSE06": 0.98}, "with_their_carriers_in_the_crystal": []}}, "stable_charges_in_HSE06": [3, 2, 1, 0, -1, -2, -3, -4, -5], "charge_transition_levels": [{"transition": "(+3/+2)", "above_valence_band_eV": {"HSE06": 0.11, "PBE0": 0.48}, "below_conduction_band_in_HSE06_eV": 8.0}, {"transition": "(+2/+1)", "above_valence_band_eV": {"HSE06": 1.12, "PBE0": 1.49, "r2SCAN": 0.53, "r2SCAN_in_the_large_cell": 0.55}, "below_conduction_band_in_HSE06_eV": 6.99}, {"transition": "(+1/0)", "above_valence_band_eV": {"HSE06": 4.51, "PBE0": 4.9, "r2SCAN": 3.61, "r2SCAN_in_the_large_cell": 3.56}, "below_conduction_band_in_HSE06_eV": 3.6}, {"transition": "(0/-1)", "above_valence_band_eV": {"HSE06": 5.13, "PBE0": 5.51, "r2SCAN": 4.22, "r2SCAN_in_the_large_cell": 4.2}, "below_conduction_band_in_HSE06_eV": 2.98}, {"transition": "(-1/-2)", "above_valence_band_eV": {"HSE06": 5.81, "PBE0": 6.2, "r2SCAN": 4.97, "r2SCAN_in_the_large_cell": 4.93}, "below_conduction_band_in_HSE06_eV": 2.3}, {"transition": "(-2/-3)", "above_valence_band_eV": {"HSE06": 6.33, "PBE0": 6.72, "r2SCAN": 5.6, "r2SCAN_in_the_large_cell": 5.67}, "below_conduction_band_in_HSE06_eV": 1.78}, {"transition": "(-3/-4)", "above_valence_band_eV": {"HSE06": 6.49, "PBE0": 6.87, "r2SCAN": 5.72, "r2SCAN_in_the_large_cell": 5.65}, "below_conduction_band_in_HSE06_eV": 1.62}, {"transition": "(-4/-5)", "above_valence_band_eV": {"HSE06": 6.75, "PBE0": 7.14, "r2SCAN": 6.06}, "below_conduction_band_in_HSE06_eV": 1.35}], "parts_alone": {"C_Al": {"stable_charges_in_HSE06": [3, 2, 1, 0, -1, -3], "charge_transition_levels": [{"transition": "(+3/+2)", "above_valence_band_eV": {"HSE06": 0.26, "PBE0": 0.63, "r2SCAN": -0.33, "r2SCAN_in_the_large_cell": -0.34}, "below_conduction_band_in_HSE06_eV": 7.85}, {"transition": "(+2/+1)", "above_valence_band_eV": {"HSE06": 0.6, "PBE0": 0.98, "r2SCAN": 0.0, "r2SCAN_in_the_large_cell": 0.03}, "below_conduction_band_in_HSE06_eV": 7.51}, {"transition": "(+1/0)", "above_valence_band_eV": {"HSE06": 4.75, "PBE0": 5.13, "r2SCAN": 3.79, "r2SCAN_in_the_large_cell": 3.77}, "below_conduction_band_in_HSE06_eV": 3.36}, {"transition": "(0/-1)", "above_valence_band_eV": {"HSE06": 5.03, "PBE0": 5.42, "r2SCAN": 4.3, "r2SCAN_in_the_large_cell": 4.29}, "below_conduction_band_in_HSE06_eV": 3.08}, {"transition": "(-1/-3)", "above_valence_band_eV": {"HSE06": 6.09, "PBE0": 6.47, "r2SCAN": 5.21, "r2SCAN_in_the_large_cell": 5.21}, "below_conduction_band_in_HSE06_eV": 2.02}], "levels_of_metastable_charges_between": [{"transition": "(-1/-2)", "above_valence_band_eV": {"HSE06": 6.22, "PBE0": 6.6, "r2SCAN": 5.25, "r2SCAN_in_the_large_cell": 5.25}, "below_conduction_band_in_HSE06_eV": 1.89}, {"transition": "(-2/-3)", "above_valence_band_eV": {"HSE06": 5.96, "PBE0": 6.34, "r2SCAN": 5.16, "r2SCAN_in_the_large_cell": 5.16}, "below_conduction_band_in_HSE06_eV": 2.15}]}, "La_Al": {"stable_charges_in_HSE06": [2, 1, 0], "charge_transition_levels": [{"transition": "(+2/+1)", "above_valence_band_eV": {"HSE06": 0.36, "PBE0": 0.74, "r2SCAN": -0.15, "r2SCAN_in_the_large_cell": -0.14}, "below_conduction_band_in_HSE06_eV": 7.74}, {"transition": "(+1/0)", "above_valence_band_eV": {"HSE06": 0.78, "PBE0": 1.16, "r2SCAN": 0.3, "r2SCAN_in_the_large_cell": 0.28}, "below_conduction_band_in_HSE06_eV": 7.33}]}}, "states": [{"method": "HSE06", "charge": 5, "stable_for_fermi_levels_eV": null, "net_spin_μB": 2, "structure": "One C lies 0.78 Å from a 6-fold site of Al, with 3 O at 1.26 to 1.31 Å. One La lies 0.54 Å from a 6-fold site of Al, with 11 O at 2.22 to 3.09 Å. Those two atoms are 3.10 Å apart. Of the host's other atoms, these have drawn apart: Al–O from 1.97 to 2.57 Å, O–Al from 1.97 to 2.59 Å, Al–O from 1.97 to 2.60 Å and O–Al from 1.97 to 2.64 Å. Its largest moments, in μB, are 0.79 on O, 0.67 on O, 0.66 on O, -0.54 on O, -0.34 on O and 0.28 on O. With opposed moments it may be a broken-symmetry stand-in, in which case the true spin state and the gaps to other spins may differ.", "energy_eV": {"HSE06": -5422.713}, "of_which_Kumagai_Oba_correction_eV": 4.648}, {"method": "HSE06", "charge": 4, "stable_for_fermi_levels_eV": null, "net_spin_μB": 3, "structure": "One C lies 0.78 Å from a 6-fold site of Al, with 3 O at 1.25 to 1.31 Å. One La lies 0.58 Å from a 6-fold site of Al, with 10 O at 2.13 to 3.03 Å and 1 C at 3.04 Å. Those two atoms are 3.04 Å apart. Of the host's other atoms, these have drawn apart: Al–O from 1.97 to 2.60 Å, O–Al from 1.97 to 2.60 Å, Al–O from 1.97 to 2.63 Å and O–Al from 1.97 to 2.65 Å. Its largest moments, in μB, are 0.79 on O, 0.66 on O, 0.65 on O, 0.28 on O and 0.25 on O.", "energy_eV": {"HSE06": -5423.216}, "of_which_Kumagai_Oba_correction_eV": 3.126}, {"method": "HSE06", "charge": 3, "stable_for_fermi_levels_eV": [0.0, 0.11], "net_spin_μB": 0, "structure": "One C lies 0.94 Å from a 6-fold site of Al, with 3 O at 1.28 to 1.29 Å. One La lies 0.51 Å from a 6-fold site of Al, with 10 O at 2.14 to 3.03 Å. Those two atoms are 3.22 Å apart. Its largest moments, in μB, are -0.54 on O, 0.49 on O, 0.39 on O and -0.34 on O. With opposed moments it may be a broken-symmetry stand-in, in which case the true spin state and the gaps to other spins may differ.", "energy_eV": {"HSE06": -5423.431}, "of_which_Kumagai_Oba_correction_eV": 1.859, "nearest_atoms": ["C -0.03 -1.30 0.95", "La 0.03 1.30 -0.95", "O 0.61 -0.19 0.99", "O 0.63 -2.41 0.90", "O -1.32 -1.30 0.99", "O -1.01 -0.52 -1.37", "O -1.07 3.13 -1.32", "O 2.19 1.69 -1.38", "O -1.49 1.52 0.94", "O 0.79 2.71 0.93", "O -0.87 -2.60 -1.44", "O 3.94 2.87 -1.19"], "next_state_found": {"method": "HSE06", "higher_by_eV": {"HSE06": 0.01}, "net_spin_μB": 2, "structure": "One C lies 0.93 Å from a 6-fold site of Al, with 3 O at 1.28 to 1.29 Å. One La lies 0.54 Å from a 6-fold site of Al, with 11 O at 2.11 to 3.06 Å. Those two atoms are 3.19 Å apart. Its largest moments, in μB, are 0.69 on O, 0.61 on O and 0.33 on O."}}, {"method": "HSE06", "charge": 2, "stable_for_fermi_levels_eV": [0.11, 1.12], "net_spin_μB": 1, "structure": "One C lies 0.95 Å from a 6-fold site of Al, with 3 O at 1.28 to 1.29 Å. One La lies 0.53 Å from a 6-fold site of Al, with 11 O at 2.14 to 3.05 Å. Those two atoms are 3.22 Å apart. Its largest moments, in μB, are 0.51 on O and 0.36 on O.", "energy_eV": {"HSE06": -5423.325}, "of_which_Kumagai_Oba_correction_eV": 0.956, "nearest_atoms": ["C 0.01 -1.29 0.96", "La -0.01 1.29 -0.96", "O 0.64 -0.19 1.00", "O 0.67 -2.40 0.91", "O -1.28 -1.29 1.00", "O -0.99 -0.56 -1.37", "O 2.08 1.60 -1.33", "O -1.05 3.17 -1.31", "O -1.47 1.54 0.97", "O 0.82 2.71 0.94", "O -0.83 -2.62 -1.44"], "next_state_found": {"method": "HSE06", "higher_by_eV": {"HSE06": 0.44}, "net_spin_μB": 1, "structure": "One La lies 0.58 Å from a 6-fold site of Al, with 10 O at 2.14 to 2.96 Å and 1 C at 3.00 Å. One C lies 0.77 Å from a 6-fold site of Al, with 3 O at 1.25 to 1.31 Å. Those two atoms are 3.00 Å apart. Of the host's other atoms, these have drawn apart: O–Al from 1.97 to 2.75 Å. Its largest moments, in μB, are 0.70 on O and 0.22 on O."}}, {"method": "HSE06", "charge": 1, "stable_for_fermi_levels_eV": [1.12, 4.51], "net_spin_μB": 0, "structure": "One C lies 0.93 Å from a 6-fold site of Al, with 3 O at 1.28 to 1.29 Å. One La lies 0.53 Å from a 6-fold site of Al, with 10 O at 2.06 to 3.03 Å. Those two atoms are 3.26 Å apart.", "energy_eV": {"HSE06": -5422.209}, "of_which_Kumagai_Oba_correction_eV": 0.309, "nearest_atoms": ["C 0.01 -1.32 0.96", "La -0.01 1.32 -0.96", "O 0.64 -0.21 1.01", "O -1.28 -1.32 1.00", "O 0.67 -2.43 0.94", "O -1.03 -0.43 -1.38", "O 2.11 1.56 -1.31", "O -1.09 3.18 -1.31", "O -1.49 1.53 1.00", "O 0.83 2.70 0.98"], "next_state_found": {"method": "HSE06", "higher_by_eV": {"HSE06": 0.12}, "net_spin_μB": 0, "structure": "One C lies 0.86 Å from a 6-fold site of Al, with 3 O at 1.25 to 1.31 Å. One La lies 0.60 Å from a 6-fold site of Al, with 10 O at 2.13 to 2.96 Å and 1 C at 3.03 Å. Those two atoms are 3.03 Å apart."}}, {"method": "HSE06", "charge": 0, "stable_for_fermi_levels_eV": [4.51, 5.13], "net_spin_μB": 1, "structure": "One C lies 0.88 Å from a 6-fold site of Al, with 3 O at 1.33 to 1.41 Å. One La lies 0.62 Å from a 6-fold site of Al, with 10 O at 2.11 to 2.97 Å. Those two atoms are 3.17 Å apart. Its largest moments, in μB, are 0.68 on C.", "energy_eV": {"HSE06": -5417.702}, "of_which_Kumagai_Oba_correction_eV": 0, "nearest_atoms": ["C 0.44 -1.43 0.53", "La -0.44 1.43 -0.53", "O 0.79 -0.35 -0.17", "O 0.56 -2.60 -0.10", "O 1.13 -1.28 1.76", "O -2.53 1.50 -0.26", "O 0.51 3.37 -0.27", "Al 2.16 0.22 1.02", "O -1.22 0.27 -2.52", "O -1.17 -2.53 2.02", "O 1.14 1.49 -2.50", "O -1.13 2.90 -2.50"], "next_state_found": {"method": "HSE06", "higher_by_eV": {"HSE06": 0.24}, "net_spin_μB": 1, "structure": "One La lies 0.51 Å from a 6-fold site of Al, with 10 O at 2.06 to 3.07 Å. One C lies between the sites, with 3 O at 1.37 to 1.39 Å. A 6-fold site of Al is empty, 2.71 Å from the La and 1.21 Å from the C. Those two atoms are 3.36 Å apart. Its largest moments, in μB, are 0.64 on C."}}, {"method": "HSE06", "charge": -1, "stable_for_fermi_levels_eV": [5.13, 5.81], "net_spin_μB": 0, "structure": "One C lies 0.68 Å from a 6-fold site of Al, with 2 O at 1.33 to 1.35 Å and 1 La at 2.93 Å. One La lies 0.67 Å from a 6-fold site of Al, with 10 O at 2.12 to 3.01 Å and 1 C at 2.93 Å. Those two atoms are 2.93 Å apart.", "energy_eV": {"HSE06": -5412.574}, "of_which_Kumagai_Oba_correction_eV": 0.004, "nearest_atoms": ["C 0.24 -1.41 0.31", "La -0.24 1.41 -0.31", "O 0.72 -2.58 -0.14", "O 1.01 -0.40 -0.16", "O -2.35 1.52 -0.10", "O 0.70 3.37 -0.10", "O 1.39 -1.15 2.18", "O -1.03 0.27 -2.34", "O -2.13 -0.93 -0.19", "O -0.99 -2.55 2.23", "O 1.32 1.51 -2.32"], "next_state_found": {"method": "HSE06", "higher_by_eV": {"HSE06": 0.02}, "net_spin_μB": 0, "structure": "One C lies between the sites, with 2 O at 1.31 to 1.34 Å and 1 La at 2.86 Å. One La lies 0.63 Å from a 6-fold site of Al, with 10 O at 2.12 to 3.03 Å and 1 C at 2.86 Å. A 6-fold site of Al is empty, 1.48 Å from the C and 2.83 Å from the La. Those two atoms are 2.86 Å apart."}}, {"method": "HSE06", "charge": -2, "stable_for_fermi_levels_eV": [5.81, 6.33], "net_spin_μB": 1, "structure": "One C lies between the sites, with 2 O at 1.41 to 1.43 Å, 1 Al at 2.11 Å and 1 La at 2.78 Å. One La lies 0.67 Å from a 6-fold site of Al, with 10 O at 2.13 to 3.08 Å and 1 C at 2.78 Å. A 6-fold site of Al is empty, 1.37 Å from the C and 2.77 Å from the La. Those two atoms are 2.78 Å apart. Its largest moments, in μB, are 0.71 on C.", "energy_eV": {"HSE06": -5406.765}, "of_which_Kumagai_Oba_correction_eV": 0.31, "nearest_atoms": ["C 0.26 -0.97 -0.53", "La -0.14 1.77 -0.26", "O 1.18 0.02 -0.12", "O 0.74 -2.25 -0.15", "O -0.89 0.59 2.10", "O -0.89 -2.11 2.20", "Al -0.08 -0.80 -2.60", "O -2.26 1.86 -0.03", "O 1.47 -0.82 2.25", "O -2.10 -0.61 -0.09", "O 0.80 3.73 -0.04", "O 1.78 -0.93 -2.35", "Al -0.11 -0.79 3.21", "O -1.02 0.70 -2.29", "O 1.43 1.88 -2.26", "O -1.10 -2.27 -2.25", "Al 2.44 -2.21 -0.98"], "next_state_found": {"method": "HSE06", "higher_by_eV": {"HSE06": 0.55}, "net_spin_μB": 1, "structure": "One La lies 0.49 Å from a 6-fold site of Al, with 8 O at 2.05 to 2.96 Å. One C lies between the sites, with 2 O at 1.42 to 1.48 Å and 1 Al at 2.04 Å. A 6-fold site of Al is empty, 2.52 Å from the La and 1.46 Å from the C. Those two atoms are 3.29 Å apart. Its largest moments, in μB, are 0.72 on C."}}, {"method": "HSE06", "charge": -3, "stable_for_fermi_levels_eV": [6.33, 6.49], "net_spin_μB": 0, "structure": "One La lies 0.64 Å from a 6-fold site of Al, with 10 O at 2.07 to 2.92 Å. One C lies 0.35 Å from a 4-fold site of O, with 1 O at 1.26 Å and 2 Al at 1.93 to 1.97 Å. A 6-fold site of Al is empty, 2.81 Å from the La and 1.91 Å from the C. Those two atoms are 3.29 Å apart. Of the host's other atoms, these have drawn apart: Al–O from 1.97 to 2.65 Å and Al–O from 1.86 to 2.52 Å.", "energy_eV": {"HSE06": -5400.436}, "of_which_Kumagai_Oba_correction_eV": 1.02, "nearest_atoms": ["La -1.21 1.42 0.51", "C 0.19 -1.52 0.04", "O 0.26 -0.47 0.74", "O 0.82 1.78 0.32", "Al 1.15 -2.79 1.12", "Al -1.35 -1.32 -1.18", "O 2.88 -0.07 0.34", "O 1.74 -1.25 -1.95", "O -0.59 0.15 -1.94", "O -2.30 -0.44 0.25", "O 1.82 1.47 -2.04", "O -2.48 3.22 0.26", "Al -1.42 -1.34 1.70", "Al 1.00 0.11 -2.96", "O -0.54 2.79 2.53", "O -0.73 0.11 2.67", "O -0.68 -2.87 -1.97", "O -2.08 -2.74 0.38"], "next_state_found": {"method": "HSE06", "higher_by_eV": {"HSE06": 0.19}, "net_spin_μB": 2, "structure": "One O lies 0.90 Å from a 6-fold site of Al, with 1 C at 1.23 Å, 6 O at 2.25 to 2.79 Å, 1 La at 2.55 Å and 3 Al at 2.64 to 2.80 Å. One La lies 0.69 Å from a 6-fold site of Al, with 10 O at 2.05 to 2.93 Å and 1 C at 3.02 Å. One C lies on a 4-fold site of O, with 1 O at 1.23 Å and 3 Al at 1.94 to 2.04 Å. Its largest moments, in μB, are 0.75 on C, 0.72 on O, 0.10 on Al and 0.10 on Al."}}, {"method": "HSE06", "charge": -4, "stable_for_fermi_levels_eV": [6.49, 6.75], "net_spin_μB": 1, "structure": "One O lies between the sites, with 1 C at 1.34 Å, 1 Al at 1.71 Å, 1 O at 2.22 Å and 1 La at 2.46 Å. One La lies 0.62 Å from a 6-fold site of Al, with 10 O at 2.15 to 2.99 Å. One C lies on a 4-fold site of O, with 1 O at 1.34 Å and 3 Al at 1.91 to 2.00 Å. A 6-fold site of Al is empty, 3.31 Å from the O, 5.50 Å from the La and 3.66 Å from the C. Of the host's other atoms, these have drawn apart: O–Al from 1.97 to 2.58 Å. Its largest moments, in μB, are 0.57 on C, 0.16 on O and 0.10 on Al.", "energy_eV": {"HSE06": -5393.947}, "of_which_Kumagai_Oba_correction_eV": 1.915, "nearest_atoms": ["O -0.10 0.09 0.42", "La -1.87 1.80 0.50", "C -0.73 -1.07 0.18", "Al 0.99 0.65 -0.77", "Al 0.36 -2.31 1.15", "Al -2.09 -0.85 -1.19", "O 3.46 -2.43 -1.98", "Al -2.13 -1.05 1.60", "O 2.33 0.59 0.29", "O 0.92 -0.61 -2.04", "O 3.73 0.70 -2.00", "O 1.96 -2.17 0.39", "O 0.19 2.27 0.11", "O -3.08 0.03 0.20", "O 4.30 -0.88 0.37", "O -3.14 3.60 0.19", "O -1.38 0.51 2.52", "Al 2.75 -0.83 1.36", "O -1.21 3.23 2.43", "O -2.90 -2.33 0.32", "Al 4.88 0.45 -0.61", "O -3.57 1.94 2.44", "O 1.08 -0.99 2.46"], "next_state_found": {"method": "HSE06", "higher_by_eV": {"HSE06": 0.1}, "net_spin_μB": 1, "structure": "One O lies between the sites, with 1 C at 1.40 Å and 2 Al at 1.75 to 1.79 Å. One La lies 0.78 Å from a 6-fold site of Al, with 10 O at 2.10 to 2.97 Å. One C lies 0.36 Å from a 4-fold site of O, with 1 O at 1.40 Å and 3 Al at 1.88 to 2.14 Å. A 6-fold site of Al is empty, 2.11 Å from the O, 2.63 Å from the La and 2.17 Å from the C. Of the host's other atoms, these have drawn together: Al–Al from 3.50 to 2.86 Å and Al–O from 3.22 to 1.95 Å. Of the host's other atoms, these have drawn apart: O–Al from 1.97 to 2.82 Å and Al–O from 1.97 to 2.83 Å. Its largest moments, in μB, are 0.66 on C and 0.13 on O."}}, {"method": "HSE06", "charge": -5, "stable_for_fermi_levels_eV": [6.75, 8.11], "net_spin_μB": 0, "structure": "One O lies between the sites, with 1 C at 1.42 Å, 1 Al at 1.70 Å and 1 La at 2.33 Å. One La lies 0.66 Å from a 6-fold site of Al, with 8 O at 2.15 to 2.76 Å and 1 C at 2.68 Å. One C lies on a 4-fold site of O, with 1 O at 1.42 Å, 3 Al at 1.88 to 1.93 Å and 1 La at 2.68 Å. A 6-fold site of Al is empty, 3.27 Å from the O, 5.35 Å from the La and 3.79 Å from the C. Of the host's other atoms, these have drawn apart: O–Al from 1.97 to 2.59 Å.", "energy_eV": {"HSE06": -5387.193}, "of_which_Kumagai_Oba_correction_eV": 3.269, "nearest_atoms": ["O 0.03 0.16 0.49", "La -1.83 1.57 0.49", "C -0.86 -0.92 0.22", "Al 0.95 0.64 -0.85", "Al -2.14 -1.07 1.59", "Al 0.28 -2.24 0.98", "Al -2.16 -0.84 -1.20", "O 2.36 0.62 0.14", "O 3.42 -2.44 -2.09", "O 0.89 -0.59 -2.13", "O 3.69 0.70 -2.12", "O 1.91 -2.15 0.27", "O -3.30 0.07 0.04", "O 4.26 -0.89 0.27", "O 0.15 2.33 -0.06", "O -3.14 3.49 0.07", "O -1.42 0.50 2.56", "Al 2.70 -0.82 1.25", "O 1.06 -1.01 2.39", "O -2.93 -2.30 0.18", "Al 4.81 0.45 -0.71", "O -1.24 3.23 2.34"]}], "search": {"charges_tried": [-7, -6, -5, -4, -3, -2, -1, 0, 1, 2, 3, 4, 5], "r2SCAN_relaxations_in_the_small_cell": 952, "r2SCAN_relaxations_in_the_main_cell": 108, "HSE06_relaxations": 61}, "host_crystal": {"lattice": "relaxed in r²SCAN", "primitive_cell_Å": ["-4.7587 0.0000 0.0000", "2.3794 -4.1212 0.0000", "-2.3794 1.3737 4.3315"], "atoms_Å": ["Al -4.7587 0.0000 1.9243", "Al 0.0000 -2.7474 2.4072", "Al -2.3794 -1.3737 0.2415", "Al -2.3794 -1.3737 4.0901", "O -3.3008 0.0000 3.2487", "O -1.4579 -2.7474 1.0829", "O -3.1083 -2.8586 3.2487", "O -1.6504 0.1112 1.0829", "O -0.7289 -1.2626 3.2487", "O -4.0298 -1.4849 1.0829"], "static_permittivity_in_r2SCAN_xx_yy_zz": [9.3, 9.3, 11.3], "supercells": {"small": {"atoms": 80, "nearest_image_Å": 9.5}, "main": {"atoms": 190, "nearest_image_Å": 12.7, "matrix": [[-2, -3, -1], [0, 2, -1], [3, 0, -1]], "k_point": [0.23, -0.23, -0.25]}, "large": {"atoms": 380, "nearest_image_Å": 16.1}}}, "notes_on_the_results": {"notes_with_values_in_HSE06_unless_they_name_another_method": ["C_Al–La_Al(+3) has another spin within 0.1 eV, so its spin is undecided.", "C_Al–La_Al(+3) fits a point charge poorly, so its correction may be off by 0.2 eV, by a rough estimate.", "C_Al–La_Al(-3) has rearranged so that the C lies 0.35 Å from a site of O, so its binding and levels aren't those of a plain pair on nearest sites.", "C_Al–La_Al(-4) has rearranged so that its parts' sites are 5.91 Å apart, against 2.65 Å for the nearest such sites, so its binding and levels aren't those of a plain pair on nearest sites. One on neighbouring sites was 0.10 eV higher.", "C_Al–La_Al(-4) has more of the host's atoms off their sites than at +1, so its further carriers may be held by the rearranged host as much as by the defect.", "C_Al–La_Al(-4) fits a point charge poorly, so its correction may be off by 0.2 eV, by a rough estimate.", "C_Al–La_Al(-5) is metastable: in r²SCAN the same atoms are 0.14 eV lower as another defect, which isn't counted and wasn't itself searched. There: One Al lies between the sites, with 5 O at 1.88 to 2.08 Å and 1 C at 2.03 Å. One O lies between the sites, with 1 C at 1.46 Å, 2 Al at 1.88 to 1.91 Å and 2 O at 2.13 to 2.43 Å. One O lies between the sites, with 4 Al at 1.80 to 1.94 Å and 3 O at 2.13 to 2.30 Å. One C lies on a 4-fold site of O, with 1 O at 1.46 Å, 3 Al at 1.97 to 2.03 Å and 1 La at 2.34 Å. One La lies 0.38 Å from a 6-fold site of Al, with 6 O at 2.15 to 3.06 Å and 1 C at 2.34 Å. A 6-fold site of Al is empty, 1.88 Å from the Al, 1.60 Å from the O and 2.86 Å from the O. A 4-fold site of O is empty, 3.52 Å from the Al, 1.13 Å from the O and 1.03 Å from the O. A 6-fold site of Al is empty, 1.98 Å from the Al, 4.54 Å from the O and 6.31 Å from the O.", "C_Al–La_Al(-5) has rearranged so that its parts' sites are 5.91 Å apart, against 2.65 Å for the nearest such sites, so its binding and levels aren't those of a plain pair on nearest sites.", "C_Al–La_Al(-5) has more of the host's atoms off their sites than at +1, so its further carriers may be held by the rearranged host as much as by the defect.", "C_Al–La_Al(-5) has a charge correction of 3.3 eV, so its energy is less sure.", "C_Al–La_Al(-5) fits a point charge poorly, so its correction may be off by 0.2 eV, by a rough estimate.", "C_Al–La_Al(-4) has a state in which atoms of the host have left their sites, which isn't counted, whether the host or a guest holds the further electrons. It would lie under the more positive charges for a Fermi level above 6.30 eV. The state that is given lies 0.21 eV above it.", "C_Al–La_Al(+3) has a state in which atoms of the host have joined or left their sites, which isn't counted, whether the host or a guest holds the further holes. It would lie under the less positive charges for a Fermi level below 1.06 eV. The state that is given lies 0.95 eV above it.", "C_Al–La_Al(+4) has a state in which atoms of the host have joined or left their sites, which isn't counted, whether the host or a guest holds the further holes. It would lie under the less positive charges for a Fermi level below 0.53 eV.", "C_Al–La_Al(+5) has a state in which atoms of the host have joined or left their sites, which isn't counted, whether the host or a guest holds the further holes. It would lie under the less positive charges for a Fermi level below 0.65 eV.", "C_Al(-2) has more of the host's atoms off their sites than at +1, so its further carriers may be held by the rearranged host as much as by the defect.", "C_Al(-3) has another spin within 0.1 eV, so its spin is undecided.", "C_Al(-3) has more of the host's atoms off their sites than at +1, so its further carriers may be held by the rearranged host as much as by the defect.", "C_Al(-5) has a state in which atoms of the host have left their sites, which isn't counted, whether the host or a guest holds the further electrons. It would lie under the more positive charges for a Fermi level above 6.60 eV.", "C_Al(-4) has a state in which atoms of the host have left their sites, which isn't counted, whether the host or a guest holds the further electrons. It would lie under the more positive charges for a Fermi level above 6.11 eV."]}, "run_times": ["search of many r²SCAN relaxations, four at a time, in the small cell, 16 runs (80 atoms): 519 to 2,100 s each on 16 vCPUs (AMD EPYC).", "r²SCAN relaxation, in the main cell, 110 runs: 32 to 268 s each on 8 vCPUs (AMD EPYC, Intel Xeon).", "HSE06 band edges, in the primitive cell (10 atoms): 9 s on 32 vCPUs (AMD EPYC).", "r²SCAN band edges, in the primitive cell, 2 runs (10 atoms): 8 to 29 s each on 32 vCPUs (AMD EPYC).", "HSE06 relaxation, in the main cell, 62 runs: 5 to 25 s each on one H100.", "r²SCAN relaxation, in the large cell: 32 s on 32 vCPUs (AMD EPYC).", "r²SCAN relaxation, in the large cell, 10 runs: 6 to 10 s each on one H100.", "PBE0 relaxation, in the main cell, 11 runs: 5 to 11 s each on one H100.", "PBE0 band edges, in the primitive cell (10 atoms): 10 s on 32 vCPUs (AMD EPYC)."]}